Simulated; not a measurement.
{"formula": "MgBr2", "space_group": "R-3m", "property": "refractive index and optical absorption", "method": {"name": "r²SCAN+rVV10 by independent particles, moved to HSE06's gap, without excitons, local fields, phonons or spin–orbit coupling", "program": "dft", "known_error": "In our tests on 54 crystals with direct gaps over 1.2 eV, it missed the refractive index measured below the gap by 3% on average, while Abbe numbers were about a quarter too high, and absorption near the edge was often only half the measured."}, "notes": ["Local fields would lower the index and the absorption most for light polarised perpendicular to its layers. In our tests on four layered semiconductors, that index less the one within the layers was 0.2 to 0.6 too high, so a large birefringence may be half the real one, and a small one many times too small or of the wrong sign.", "The onsets rest on HSE06's gap, which is too narrow in such halides, and leave out excitons, which lower a real edge and so take back part of that error. In our tests on five, that gap lay from 1.5 eV under the measured edge of absorption to 0.3 above it.", "The remaining notes are on the crystal's structure and ground state.", "The gap of a halide in r²SCAN+rVV10 is typically 25 to 35% too narrow, by our tests."], "caution": "Some of these results are doubtful; see the notes after them.", "values": {"refractive_index_at_long_wavelengths": 1.84, "electronic_permittivity": 3.38, "refractive_index_at_589_nm": 1.87, "refractive_index_at_589_nm_by_polarisation": {"across c": 1.88, "along c": 1.85}, "birefringence_at_long_wavelengths": 0.025, "birefringence_at_589_nm": 0.028, "abbe_number": 38, "onset_of_direct_absorption_at_1_per_μm_eV": 5.71, "onset_above_band_gap_eV": 0.11, "onset_of_direct_absorption_at_10_per_μm_eV": 6.51, "direct_absorption_at_589_nm_per_μm": 0, "efficiency_of_an_ideal_solar_cell_0.5_μm_thick_by_direct_absorption_percent": 0.0}, "structure": {"cell": {"a": 3.829, "c": 18.839}, "sites": [["Mg", "3a", 0, 0, 0], ["Br", "6c", 0, 0, 0.2538]], "relaxed_in": "r²SCAN+rVV10", "starting_structure": "a calculated one from the Alexandria database"}, "ground_state": {"method": "r²SCAN+rVV10", "program": "dft", "energy_above_hull_meV_per_atom": 0, "magnetic_order": "none"}, "notes_on_the_results": {"notes": ["Every transition is moved up by 0.45 eV, which makes the least direct gap 5.60 eV, as in HSE06. That is also its band gap.", "The transition across r²SCAN+rVV10's least direct gap, at Γ, is allowed: its Kane energy 2|p|²/m is 3.89 eV, as a mean over polarisations (0.00 across c and 12 along c).", "Some polarisation reaches 1 per μm at 5.61 eV, and at 5.77 eV all of them do, a spread of 0.15 eV. By axis, it is first reached at 5.77 eV across c and 5.61 eV along c.", "Up to 13 eV, the mean ε₂, smoothed by 0.1 eV, has peaks of 8.5 at 8.2 eV, 6.8 at 9.0 eV and 6.6 at 10.9 eV.", "Spin–orbit coupling, which is left out, narrows the least direct gap by 0.15 eV, and may move the onsets by as much."]}, "run_times": {"this_property": ["HSE06 single point with band energies (3 atoms, 64 k-points, bands at 1 k-point): 6 s on 16 vCPUs (Intel Xeon).", "r²SCAN+rVV10 single point with independent-particle optics (3 atoms, 242 k-points, 121-point k-mesh for the optics, 28 bands, k·p interpolation between the k-points): 13 s on 4 vCPUs (Intel Xeon).", "r²SCAN+rVV10 single point with independent-particle optics (3 atoms, 242 k-points, 1 k-point for the optics, 9 empty bands): 8 s on 4 vCPUs (Intel Xeon).", "Together these used 3.0 vCPU-minutes."]}}